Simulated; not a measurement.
{"material": "amorphous B₃₅Si₃₃Al₃₂ oxynitride with 38% N", "family": "silicate glasses and oxynitrides", "design": {"base": "Si", "second": "Al", "second_percent": 32, "third": "B", "third_percent": 35, "fourth": null, "fourth_percent": 0, "nitrogen": 38}, "nominal_atomic_percent": {"Al": 13.34, "B": 14.59, "N": 22.16, "O": 36.16, "Si": 13.75}, "method": "The learned potential PET-MAD-S 1.6 cooled 6 melts of about 102 atoms (starting temperature 3600 to 4400 K) at 100 to 120 K/ps, with its pressure corrected to DFT's, to 45% of their starting temperature, and then to 300 K in a few ps. r²SCAN+rVV10 then relaxed each glass's atoms and volume at 0 K. Springs kept the hot anions from pairing. So fast a quench leaves more disorder than a real glass has, and the composition may really crystallise or unmix. VASP then calculated the cells in r²SCAN+rVV10 at one k-point, without spin. A cell counts as relaxed if no force is over 0.15 eV/Å. A learned potential proposes how the ions follow a strain or a field, and directions in which it slides are pinned. That can leave one cell's modulus a fifth too high. The moduli are Voigt's averages, an upper bound. Neighbours are counted within 1.32 times the cation's usual distance to its three nearest anions, and their means are over the cations. The mean bond length averages each kind of bond's median. The formation energy is from the elements' crystals and molecules, whose runs had their own cutoff and k-meshes, with no correction. The electrons' responses are plain r²SCAN's. The spectrum is of independent electrons on a finer mesh, with the empty bands raised by HSE06's shift. Tauc's line is fitted where α is 30,000 to 200,000 per cm, and no gap is given where it ends well below the cells' lowest transitions. The index is at 633 nm, from ε∞ in a finite field, with that spectrum's dispersion.", "check_against_measurements": {"summary": "Against measurements on dense films and bulk glasses of oxides and oxynitrides, this method's mean error, and its root-mean-square error in a change, were: density 1% low and 5% (45 cases); Young's modulus 18% low and 21% (29 cases); index 1% high and 3% (34 cases); dielectric constant κ 3% low and 37% (76 cases); Tauc gap 13% low and 23% (31 cases, and 1 with no value). Over amorphous materials of all sorts, they were 1% high and 2% for 50 bond lengths, and 1% high and 13% for 53 coordination numbers. No formation energy or thermal conductivity was compared.", "properties": {"density": {"bar": "met", "least_change_taken_as_resolved": "12%"}, "Young's modulus": {"bar": "missed, with an error in a change of 21% (23% among films), against a bar of 11% and 64% for predicting no change", "least_change_taken_as_resolved": "26%"}, "refractive index": {"bar": "missed, with an error in a change of 4.1% among films, against a bar of 3.5% and 19% for predicting no change", "least_change_taken_as_resolved": "7%"}, "dielectric constant κ": {"bar": "missed, with an error in a change of 37% (45% among films), against a bar of 15% and 90% for predicting no change", "least_change_taken_as_resolved": "57%"}, "Tauc gap": {"bar": "missed, with an error in a change of 23%, against a bar of 9% and 39% for predicting no change", "least_change_taken_as_resolved": "26%"}, "mean bond length": {"bar": "missed, with an error in a change of 2.7% among films, against a bar of 2% and 22% for predicting no change", "least_change_taken_as_resolved": "4%"}, "mean coordination number": {"bar": "missed, with an error in a change of 13% (15% among films), against a bar of 10% and 69% for predicting no change", "least_change_taken_as_resolved": "17%"}}}, "caution": "Some of these results are doubtful; see the notes after them.", "density_g_per_cm3": {"mean": 2.572, "standard_error": 0.03, "cells": 6}, "youngs_modulus_gpa": {"mean": 115.735, "standard_error": 1.36, "cells": 6}, "refractive_index": {"mean": 1.706, "standard_error": 0.009, "cells": 4}, "static_dielectric_constant": {"mean": 6.126, "standard_error": 0.282, "cells": 4}, "tauc_gap_ev": {"mean": 5.465, "standard_error": 0.076, "cells": 4}, "mean_coordination": {"mean": 3.762, "standard_error": 0.027, "cells": 6}, "mean_bond_length_angstrom": {"mean": 1.668, "standard_error": 0.005, "cells": 6}, "formation_energy_ev_per_atom": {"mean": -2.118, "standard_error": 0.005, "cells": 6}, "reuss_lower_bound_on_youngs_modulus_gpa": 100.592, "neighbours": {"Al": {"N": {"number": 1.707, "median_distance_angstrom": 1.877}, "O": {"number": 2.634, "median_distance_angstrom": 1.84}}, "B": {"N": {"number": 1.722, "median_distance_angstrom": 1.446}, "O": {"number": 1.256, "median_distance_angstrom": 1.389}}, "N": {"Al": {"number": 1.029, "median_distance_angstrom": 1.877}, "B": {"number": 1.14, "median_distance_angstrom": 1.446}, "Si": {"number": 0.985, "median_distance_angstrom": 1.71}}, "O": {"Al": {"number": 0.973, "median_distance_angstrom": 1.84}, "B": {"number": 0.509, "median_distance_angstrom": 1.389}, "Si": {"number": 0.923, "median_distance_angstrom": 1.637}}, "Si": {"N": {"number": 1.595, "median_distance_angstrom": 1.71}, "O": {"number": 2.44, "median_distance_angstrom": 1.637}}}, "spectrum": {"note": "Near and below the gap it includes the defect states that so fast a quench leaves.", "photon_energy_ev": [4.5, 5.0, 5.5, 6.0, 6.5, 7.0, 7.5, 8.0, 8.5], "epsilon_2": [0.0, 0.002, 0.03, 0.123, 0.384, 0.699, 1.207, 1.554, 1.925]}, "notes_on_the_results": {"known_limit": "Over the 6 cells of amorphous B₃₅Si₃₃Al₃₂ oxynitride with 38% N, 7 of the 90 B atoms have only two neighbours. The learned potential's fast quench often leaves such atoms, so boron's coordination here, and the properties that depend on it, needn't be a real glass's.", "remarks": ["HSE06's highest filled and lowest empty levels at Γ, which may be a defect's, lie 5.26, 4.92, 4.86, 5.03 eV apart in the cells. It puts the six levels on each side of the gap 0.95 eV further apart, on average, than r²SCAN does.", "Tauc's line is fitted to the cells' mean r²SCAN spectrum of independent electrons, raised by that much, where α is 30,000 to 200,000 cm⁻¹. α first reaches 10,000 cm⁻¹ at 5.80 eV and 100,000 cm⁻¹ at 6.90 eV.", "The cells' own indices are 1.731, 1.701, 1.705, 1.685, and those cells' mean density is 2.554 g/cm³."]}, "run_times": ["melt and quench on the learned potential PET-MAD-S 1.6 (with VASP's single points, to correct its pressure), 6 runs (101 to 103 atoms): 6,675 to 7,029 s each on 4 vCPUs (AMD EPYC).", "r²SCAN+rVV10 relaxation in VASP, 6 runs (101 to 103 atoms): 167 to 376 s each on 16 vCPUs (AMD EPYC, Intel Xeon).", "r²SCAN response to a field in VASP, 4 runs (101 to 103 atoms): 424 to 945 s each on 16 vCPUs (AMD EPYC, Intel Xeon).", "r²SCAN+rVV10 force constants in VASP, 4 runs (101 to 103 atoms): 546 to 2,680 s each on 16 vCPUs (AMD EPYC).", "r²SCAN+rVV10 elastic constants in VASP, 6 runs (101 to 103 atoms): 547 to 802 s each on 16 vCPUs (AMD EPYC, Intel Xeon).", "HSE06 levels in VASP, 4 runs (101 to 103 atoms): 81 to 125 s each on 16 vCPUs (AMD EPYC).", "r²SCAN optical spectrum in VASP, 4 runs (101 to 103 atoms): 301 to 633 s each on 16 vCPUs (AMD EPYC, Intel Xeon)."]}